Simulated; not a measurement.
{"material": "amorphous Hf₆₃Y₃₇ oxide", "family": "amorphous high-κ oxides", "design": {"base": "Y", "second": "Hf", "second_percent": 63, "third": null, "third_percent": 0, "fourth": null, "fourth_percent": 0, "nitrogen": 0}, "nominal_atomic_percent": {"Hf": 22.38, "O": 64.48, "Y": 13.14}, "method": "One cell of this glass, which learned potentials quenched from the melt and DFT then relaxed. One cell's values scatter about the glass's. Springs kept the hot anions from pairing. So fast a quench leaves more disorder than a real glass has, and the composition may really crystallise or unmix. VASP then calculated the cells in r²SCAN+rVV10 at one k-point, without spin. A cell counts as relaxed if no force is over 0.15 eV/Å. A learned potential proposes how the ions follow a strain or a field, and directions in which it slides are pinned. That can leave one cell's modulus a fifth too high. The moduli are Voigt's averages, an upper bound. Neighbours are counted within 1.32 times the cation's usual distance to its three nearest anions, and their means are over the cations. The mean bond length averages each kind of bond's median. The formation energy is from the elements' crystals and molecules, whose runs had their own cutoff and k-meshes, with no correction. The electrons' responses are plain r²SCAN's. The spectrum is of independent electrons on a finer mesh, with the empty bands raised by HSE06's shift. Tauc's line is fitted where α is 30,000 to 200,000 per cm, and no gap is given where it ends well below the cells' lowest transitions. The index is at 633 nm, from ε∞ in a finite field, with that spectrum's dispersion.", "check_against_measurements": {"summary": "Against measurements on dense films and bulk glasses of oxides and oxynitrides, this method's mean error, and its root-mean-square error in a change, were: density 1% low and 5% (45 cases); Young's modulus 18% low and 21% (29 cases); index 1% high and 3% (34 cases); dielectric constant κ 3% low and 37% (76 cases); Tauc gap 13% low and 23% (31 cases, and 1 with no value). Over amorphous materials of all sorts, they were 1% high and 2% for 50 bond lengths, and 1% high and 13% for 53 coordination numbers. No formation energy or thermal conductivity was compared.", "properties": {"density": {"bar": "met", "least_change_taken_as_resolved": "12%"}, "Young's modulus": {"bar": "missed, with an error in a change of 21% (23% among films), against a bar of 11% and 64% for predicting no change", "least_change_taken_as_resolved": "26%"}, "refractive index": {"bar": "missed, with an error in a change of 4.1% among films, against a bar of 3.5% and 19% for predicting no change", "least_change_taken_as_resolved": "7%"}, "dielectric constant κ": {"bar": "missed, with an error in a change of 37% (45% among films), against a bar of 15% and 90% for predicting no change", "least_change_taken_as_resolved": "57%"}, "Tauc gap": {"bar": "missed, with an error in a change of 23%, against a bar of 9% and 39% for predicting no change", "least_change_taken_as_resolved": "26%"}, "mean bond length": {"bar": "missed, with an error in a change of 2.7% among films, against a bar of 2% and 22% for predicting no change", "least_change_taken_as_resolved": "4%"}, "mean coordination number": {"bar": "missed, with an error in a change of 13% (15% among films), against a bar of 10% and 69% for predicting no change", "least_change_taken_as_resolved": "17%"}}}, "atoms_in_the_cell": {"Hf": 23, "O": 67, "Y": 14}, "density_g_per_cm3": 7.832, "youngs_modulus_gpa": 123.076, "mean_coordination": 6.514, "mean_bond_length_angstrom": 2.194, "formation_energy_ev_per_atom": -3.787, "bulk_modulus_gpa": 97.384, "shear_modulus_gpa": 47.727, "failures": [], "structure_from_the_learned_potential": {"cubic_cell_side_angstrom": 11.119, "positions_angstrom": {"Hf": [[9.801, 6.231, 4.445], [4.594, 2.812, 6.045], [6.128, 5.946, 3.553], [1.579, 2.475, 2.074], [3.956, 8.423, 5.788], [8.968, 3.238, 2.197], [1.069, 4.499, 10.712], [5.679, 9.286, 2.785], [5.186, 1.403, 9.436], [10.032, 4.77, 7.664], [0.102, 9.598, 10.773], [6.389, 9.826, 7.898], [6.69, 0.617, 4.71], [3.372, 0.348, 0.624], [4.814, 4.526, 9.75], [9.719, 0.271, 6.433], [8.512, 8.074, 1.405], [10.677, 1.816, 9.667], [3.798, 5.726, 1.42], [2.34, 9.161, 2.486], [0.528, 6.608, 1.853], [8.157, 8.977, 5.148], [7.735, 3.69, 5.158]], "O": [[9.063, 10.015, 1.798], [9.488, 4.149, 4.085], [4.037, 9.712, 1.45], [4.969, 4.177, 0.611], [4.564, 2.999, 8.166], [6.145, 9.696, 4.874], [4.352, 4.865, 3.187], [8.796, 10.856, 4.517], [8.08, 4.433, 7.082], [10.325, 6.481, 6.459], [6.961, 0.4, 9.263], [9.84, 9.42, 6.685], [0.969, 1.326, 8.394], [0.552, 5.798, 3.806], [5.142, 6.956, 5.05], [0.303, 3.932, 8.989], [6.535, 2.153, 6.223], [6.17, 5.828, 9.039], [3.483, 2.068, 1.701], [7.615, 8.09, 6.863], [3.798, 9.453, 3.965], [9.177, 2.275, 6.085], [9.355, 6.014, 9.053], [0.526, 8.698, 1.566], [7.251, 8.844, 9.338], [10.273, 0.23, 10.868], [5.375, 0.861, 0.291], [1.166, 9.557, 4.071], [6.707, 9.144, 0.94], [9.207, 3.208, 9.235], [9.692, 6.688, 2.345], [1.788, 0.231, 2.233], [9.512, 0.756, 8.333], [6.33, 0.064, 2.695], [9.829, 4.276, 0.771], [0.702, 6.396, 11.042], [9.569, 8.426, 10.789], [7.543, 6.6, 0.377], [0.334, 9.176, 8.847], [2.982, 1.588, 6.531], [7.802, 5.954, 4.909], [2.769, 4.321, 9.712], [7.19, 4.418, 2.648], [7.792, 2.149, 1.038], [0.252, 0.615, 5.281], [7.552, 2.183, 3.746], [4.744, 1.419, 4.488], [1.917, 2.932, 3.989], [5.848, 4.413, 5.267], [2.415, 7.198, 5.714], [7.343, 8.033, 3.313], [10.632, 1.994, 2.709], [2.488, 9.814, 6.465], [2.069, 10.198, 10.731], [5.211, 7.09, 2.059], [0.48, 4.083, 6.472], [3.333, 4.345, 6.293], [6.441, 3.146, 9.746], [4.118, 6.374, 10.676], [5.032, 8.294, 7.469], [9.918, 8.247, 4.421], [1.879, 4.607, 1.577], [7.552, 10.904, 6.603], [4.687, 10.913, 8.227], [3.257, 1.236, 9.935], [0.833, 2.505, 0.142], [2.485, 7.124, 2.404]], "Y": [[7.638, 0.026, 0.425], [11.047, 2.788, 4.894], [0.609, 8.476, 5.944], [2.576, 0.338, 4.851], [10.576, 10.751, 3.106], [2.567, 5.277, 4.569], [2.107, 3.227, 7.823], [2.37, 10.788, 8.495], [7.808, 2.14, 8.054], [6.417, 6.258, 6.846], [8.13, 4.759, 10.437], [5.711, 2.538, 2.035], [9.314, 8.135, 8.579], [5.905, 7.621, 10.616]]}}, "structure_relaxed_by_dft": {"cubic_cell_side_angstrom": 11.084, "positions_angstrom": {"Hf": [[9.787, 6.22, 4.458], [4.575, 2.816, 6.009], [6.124, 5.941, 3.525], [1.569, 2.473, 2.067], [3.941, 8.413, 5.773], [8.959, 3.237, 2.204], [1.011, 4.483, 10.688], [5.649, 9.258, 2.769], [5.163, 1.396, 9.416], [9.982, 4.734, 7.665], [0.134, 9.502, 10.698], [6.388, 9.793, 7.875], [6.685, 0.628, 4.678], [3.352, 0.354, 0.613], [4.776, 4.516, 9.71], [9.683, 0.284, 6.424], [8.477, 8.039, 1.389], [10.644, 1.781, 9.639], [3.778, 5.71, 1.407], [2.33, 9.123, 2.478], [0.512, 6.567, 1.855], [8.142, 8.954, 5.121], [7.713, 3.693, 5.146]], "O": [[9.014, 9.976, 1.802], [9.468, 4.149, 4.086], [4.025, 9.68, 1.432], [4.98, 4.182, 0.596], [4.546, 2.998, 8.127], [6.127, 9.676, 4.864], [4.362, 4.817, 3.147], [8.761, 10.835, 4.499], [8.032, 4.43, 7.064], [10.257, 6.49, 6.487], [6.93, 0.388, 9.242], [9.772, 9.393, 6.645], [0.949, 1.301, 8.341], [0.557, 5.756, 3.81], [5.096, 6.931, 5.006], [0.291, 3.883, 8.961], [6.513, 2.157, 6.184], [6.152, 5.81, 9.011], [3.472, 2.085, 1.681], [7.566, 8.085, 6.836], [3.799, 9.422, 3.939], [9.159, 2.287, 6.092], [9.323, 5.965, 9.068], [0.517, 8.67, 1.57], [7.235, 8.804, 9.318], [10.306, 0.178, 10.839], [5.349, 0.857, 0.297], [1.18, 9.529, 4.07], [6.678, 9.111, 0.932], [9.163, 3.187, 9.224], [9.648, 6.665, 2.359], [1.797, 0.232, 2.226], [9.454, 0.729, 8.334], [6.332, 0.068, 2.671], [9.882, 4.287, 0.784], [0.728, 6.406, 11.0], [9.545, 8.37, 10.745], [7.49, 6.562, 0.393], [0.354, 9.105, 8.747], [2.986, 1.575, 6.513], [7.779, 5.954, 4.894], [2.738, 4.287, 9.706], [7.193, 4.422, 2.627], [7.79, 2.188, 1.005], [0.251, 0.612, 5.266], [7.566, 2.188, 3.724], [4.741, 1.446, 4.427], [1.945, 2.868, 3.999], [5.827, 4.415, 5.233], [2.402, 7.185, 5.712], [7.308, 8.0, 3.298], [10.603, 1.998, 2.71], [2.497, 9.795, 6.429], [2.09, 10.125, 10.682], [5.172, 7.086, 2.04], [0.474, 4.104, 6.457], [3.323, 4.352, 6.28], [6.406, 3.122, 9.713], [4.073, 6.358, 10.624], [5.012, 8.254, 7.456], [9.906, 8.235, 4.395], [1.853, 4.589, 1.579], [7.526, 10.909, 6.589], [4.673, 10.862, 8.207], [3.226, 1.246, 9.889], [0.83, 2.468, 0.141], [2.47, 7.085, 2.423]], "Y": [[7.588, 0.032, 0.449], [11.033, 2.792, 4.891], [0.621, 8.471, 5.983], [2.561, 0.371, 4.797], [10.553, 10.693, 3.085], [2.596, 5.3, 4.552], [2.109, 3.212, 7.808], [2.378, 10.749, 8.447], [7.764, 2.129, 8.031], [6.368, 6.242, 6.823], [8.064, 4.711, 10.442], [5.673, 2.56, 2.056], [9.282, 8.068, 8.524], [5.861, 7.605, 10.58]]}}, "run_times": ["melt and quench on the learned potential PET-MAD-S 1.6 (with VASP's single points, to correct its pressure), 6 runs (96 to 104 atoms): 3,754 to 8,834 s each on 4 vCPUs (AMD EPYC, Intel Xeon).", "r²SCAN+rVV10 relaxation in VASP, 6 runs (96 to 104 atoms): 282 to 2,022 s each on 16 vCPUs (AMD EPYC, Intel Xeon).", "r²SCAN response to a field in VASP, 4 runs (96 to 104 atoms): 823 to 2,108 s each on 16 vCPUs (AMD EPYC, Intel Xeon).", "r²SCAN+rVV10 force constants in VASP, 4 runs (96 to 104 atoms): 548 to 1,080 s each on 16 vCPUs (AMD EPYC, Intel Xeon).", "r²SCAN+rVV10 elastic constants in VASP, 6 runs (96 to 104 atoms): 655 to 1,992 s each on 16 vCPUs (AMD EPYC, Intel Xeon).", "HSE06 levels in VASP, 4 runs (96 to 104 atoms): 265 to 337 s each on 16 vCPUs (AMD EPYC, Intel Xeon).", "r²SCAN optical spectrum in VASP, 4 runs (96 to 104 atoms): 811 to 2,467 s each on 16 vCPUs (AMD EPYC)."]}